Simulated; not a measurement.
{"title": "HBr breaking the Ge–Ge back bond of (*Ge)₂(*GeH)GeBr, on Ge(100)-(2×1), with one H on each dimer atom", "sort": "cleavage of a back bond", "process": "chemical etching, by neutral molecules or atoms in a vacuum, with no ions, light or solvent", "equation": "(*Ge)₂(*GeH)GeBr + HBr(g) → (*Ge)(*GeH)GeBr₂ + *GeH", "notation": "A star marks an atom that is bound to the rest of the solid, a dot a dangling bond, and (g) one molecule or atom in the gas.", "surface": "Ge(100)-(2×1), with one H on each dimer atom. On the reacting Ge atom, Br took the place of H.", "molecules": ["HBr, hydrogen bromide"], "series": [{"series": "A molecule breaks one of a surface atom's bonds (the proton's relay: none; the surface: Ge(100)-(2×1), with one H on each dimer atom; the site: 1; the bond: to *Ge (a back bond); the atom's end groups: Br; the atom's bonds to the solid: 3)", "what_changes": "the etchant", "here": "HBr"}, {"series": "A molecule breaks one of a surface atom's bonds (the etchant: HBr; the proton's relay: none; the surface: Ge(100)-(2×1), with one H on each dimer atom; the site: 1; the atom's end groups: Br; the atom's bonds to the solid: 3; the kind of bond: one to the solid)", "what_changes": "the bond", "here": "to *Ge (a back bond)"}, {"series": "A molecule breaks one of a surface atom's bonds (the etchant: HBr; the proton's relay: none; the surface: Ge(100)-(2×1), with one H on each dimer atom; the site: 1; the bond: to *Ge (a back bond); the atom's bonds to the solid: 3)", "what_changes": "the atom's end groups", "here": "Br"}, {"series": "A molecule breaks one of a surface atom's bonds (the etchant: HBr; the proton's relay: none; the atom's end groups: Br; the atom's bonds to the solid: 3; the kind of bond: one to the solid)", "what_changes": "the surface and its site, and where an atom has unlike bonds the one that breaks", "here": "Ge(100)-(2×1), with one H on each dimer atom; site 1; (*Ge)₂(*GeH)GeBr; bond to *Ge (a back bond)"}, {"series": "A molecule breaks one of a surface atom's bonds (the etchant: HBr; the proton's relay: none; the surface: Ge(100)-(2×1), with one H on each dimer atom; the site: 1; the atom's end groups at first: Br; the kind of bond: one to the solid; the earlier steps' gas: HBr)", "what_changes": "the number of earlier steps on that atom, and where an atom has unlike bonds the one that breaks", "here": "0, (*Ge)₂(*GeH)GeBr, bond to *Ge (a back bond)"}, {"series": "A molecule breaks one of a surface atom's bonds (the etchant: HX; the proton's relay: none; the surface: Ge(100)-(2×1), with one H on each dimer atom; the site: 1; the bond: to *Ge (a back bond); the atom's end groups: X; the atom's bonds to the solid: 3)", "what_changes": "the halogen X", "here": "Br"}], "method": {"slab": "The slab was cut from the bulk crystal, with 7 atomic layers and an H-capped back. The lowest 2 layers and their H are held. For this record DFT relaxed all but the 32 held atoms of the slab's 80 (Ge₅₆H₂₃Br), in a periodic cell of 11.31 by 11.31 Å at 90° (1.28 nm²) that is 25 Å high. The cell's sides and the held atoms' places were set beforehand, with our DFT code, another plane-wave PAW code.", "dft": "Plane-wave PAW DFT in VASP 6.6.1, with a cutoff of 500 eV, a 2×2 mesh of k-points shifted from Γ by 0.5 and 0.5 of a step, Gaussian smearing of 0.01 eV and a dipole correction. Each gas is one molecule in a box, at the same cutoff. The PAW datasets are VASP's Br_GW, Ge_GW, Ge_d and H_GW, whose projectors are applied in real space on slabs. Of an element's two, the one with the d shell as valence is for its atoms in the bonds that the search named, those that leave, those bound to N, O or F before the step, and a gas's. Structures were converged on r²SCAN+rVV10's own forces, to 0.03 eV/Å unless a doubt says otherwise, by our optimiser, in which a learned potential only chooses the next point. Each energy is then a single point from a fresh start, with its total moment held at a whole number. Where a closed shell on a slab had orbitals that polarise easily, or a narrow gap, a start with opposed moments was tried too, and a triplet if that won, if the gap was narrow or, in r²SCAN+rVV10, if one atom had filled and empty levels close together. A molecule with a small gap was tried at other total moments. Other methods began from r²SCAN+rVV10's moments, and on a slab kept an open shell's total. The lowest state is given, and that search can miss a lower one. The values in HSE06-D3(BJ), rev-vdW-DF2 and RPBE are such single points on r²SCAN+rVV10's structures, and not those methods' own minima or saddles. RPBE has no dispersion term, so can put a state that dispersion binds, as it does a large adsorbed molecule, far too high. Short launches in RPBE start each run, seed its spins, and print the charges of r²SCAN+rVV10's orbitals, which they then hold still. Their energies and forces, of which VASP can warn, aren't used. HSE06's exact exchange is on VASP's coarser grid (PRECFOCK = Fast), which by an estimate puts about 1% of such cases off by 0.02 to 0.05 eV, or over 10% of a small value.", "search": "Paths were searched with the potential PET-MAD (PET-MAD-S 1.6, learned from r²SCAN without spin), with D3(BJ) added. From 2 choices of reacting atoms it relaxed 240 poses with the bonds half made, tried to climb from 3 of them to saddles, and drove the bonds from 78 other starts, and found 0 paths. A path, or another reaction altogether, may exist. Beside those counts, a second search from 22 new starts, with another learned potential, offered DFT no further path.", "zero_point_terms": "They are harmonic, from the vibrations of 12 atoms at and around the reacting bonds, with all the others held. DFT's are from central differences of 0.03 Å, which soften the turning of an X–H, so that a free H₂'s or HF's reads up to about 200i cm⁻¹. "}, "known_errors": ["Where 17 saddles from the same search were set against experiments, mostly for small molecules on silicon and metals, r²SCAN+rVV10's energy from the gas was off by 0.38 eV on average (70% of their mean size), and too low in 16. Against seven measured activation energies of eliminations from silanes, halodisilanes and germanes in the gas, r²SCAN+rVV10 with zero-point terms was off by 0.18 eV on average (8%), and missed our mark on the changes between like reactions (0.28 eV off, or about 100% of their mean size). On those molecules ωB97M-V (7%) and CCSD(T) (5%) met our marks. The highest step of one atom's removal didn't predict the measured activation energies of eight whole etches of Si and SiO₂, and missed our mark. Three of those, all by halogens or their atoms, had a stage for which no path to a stable product was found, and the other five were off by 0.8 eV on average (about 80%). These checks, and any counts of repeated searches, are from calculations in our DFT code, another code. The quickest 26 of 28 steps that were searched afresh in both codes had the same sort of outcome, though in one a search found only a part of the path. Their r²SCAN+rVV10 barriers and other energies differed by a mean 0.018 eV (under 2%), and by at most 0.05 eV but for two reaction energies (0.13 and 0.28 eV), whose searches probably found different products. The other 2 weren't compared.", "In a random 44 steps with a whole barrier, a harder search from another seed moved that by a mean 0.04 eV (3%), and lowered no highest saddle by over 0.05 eV, but in two it found only a barrier 0.3 or 0.5 eV (5 or 48%) higher. Of eight with a partial or stray path, it lowered one by 1.05 eV (75% of those barriers' mean). Of 11 with no barrier, it gave a saddle in one. ", "Energies are electronic ones, extrapolated to no smearing, with no zero-point, thermal or entropy terms and no spin–orbit coupling. They hold for this slab and coverage, and the slab's size wasn't varied for this case."], "reacting_bonds": {"mechanism_searched": "The reacting Ge atom gains Br, and the Ge atom from which it parts gains H.", "where_the_product's_search_began": "directly", "bonds_to_form": ["Ge49–Br81", "Ge42–H82"], "bonds_to_break": ["Br81–H82", "Ge49–Ge42"]}, "outcome": "No path for this step was found, so the barrier is unknown. The search ended thus: “The search with the potential found no path.” The product is the lowest that a separate search with the potential found, relaxed by DFT.", "values": [{"quantity": "barrier", "definition": "No path was found.", "eV": null}, {"quantity": "reaction energy", "definition": "The energy of the surface after the step less that of the reactants apart. It's negative where the step releases energy.", "eV": {"r²SCAN+rVV10": 0.07, "HSE06-D3(BJ)": 0.07, "rev-vdW-DF2": 0.04, "RPBE": 0.56}, "agreement": "The slab's 3 methods with dispersion agree on the sign, and span 0.03 eV. RPBE, without dispersion, has the same sign as r²SCAN+rVV10.", "zero_point_term_to_add_eV": {"r²SCAN+rVV10": 0.05}}], "states": {"about": "All of these are r²SCAN+rVV10's, unless a key names another method. An atom's number is its place in the cell, and a bonded neighbour is any atom within about 1.3 times the sum of the covalent radii, which at a saddle can be a mere contact. Energies count from the surface before the step, with any arriving gas far away. Stiff vibrations are the harmonic ones above 1300 cm⁻¹, of the atoms around the reacting bonds alone. A slab's gap and edges are those of the whole thin slab at its k-points, surface states and underside included, so they aren't the material's own. Those points omit Γ, so they can overstate even the slab's gap, and serve only to compare states. Where a molecule has no bound empty level, its LUMO is a state of its box. The dipole is the whole cell's, and is positive where its positive end is on top. Bader's charges are left out where their basins were doubtful, and on a slab with covalent bonds between like atoms, where their signs can mislead. Hirshfeld's are on another scale, and are usually several times smaller. ", "in_order": [{"state": "the surface before the step", "is": "a minimum", "lengths_Å": {"Ge49–Ge42": 2.45}, "stiff_vibrations_per_cm": [2087, 2090], "bonded_neighbours_Å": {"Ge42": "Ge50 2.45, Ge37 2.45, Ge49 2.45, Ge34 2.47", "Ge49": "Br80 2.35, Ge41 2.45, Ge42 2.45, Ge52 2.51"}, "hirshfeld_charges_e": {"Ge42": -0.01, "Ge49": 0.08}, "gap_eV": {"r²SCAN+rVV10": 1.39, "HSE06-D3(BJ)": 1.75}, "band_edges_from_the_vacuum_eV": {"r²SCAN+rVV10": {"highest_filled": -5.21, "lowest_empty": -3.82}, "HSE06-D3(BJ)": {"highest_filled": -5.41, "lowest_empty": -3.65}}, "dipole_e_Å": -0.23}, {"state": "the arriving gas", "is": "a molecule of HBr", "lengths_Å": {"Br81–H82": 1.42}, "stiff_vibrations_per_cm": [2650], "bonded_neighbours_Å": {"Br81": "H82 1.42", "H82": "Br81 1.42"}, "hirshfeld_charges_e": {"Br81": -0.09, "H82": 0.09}, "homo_lumo_gap_eV": {"r²SCAN+rVV10": 6.77, "HSE06-D3(BJ)": 7.31}}, {"state": "the surface after the step", "is": "a minimum", "energy_eV": 0.07, "lengths_Å": {"Ge49–Br81": 2.36, "Ge42–H82": 1.54, "Br81–H82": 2.8, "Ge49–Ge42": 3.63}, "stiff_vibrations_per_cm": [2004, 2092, 2111], "bonded_neighbours_Å": {"Ge42": "H82 1.54, Ge37 2.42, Ge50 2.44, Ge34 2.44", "Ge49": "Br81 2.36, Br80 2.38, Ge52 2.51, Ge41 2.55", "Br81": "Ge49 2.36", "H82": "Ge42 1.54"}, "hirshfeld_charges_e": {"Ge42": 0.04, "Ge49": 0.17, "Br81": -0.11, "H82": -0.09}, "gap_eV": {"r²SCAN+rVV10": 1.37, "HSE06-D3(BJ)": 1.74}, "band_edges_from_the_vacuum_eV": {"r²SCAN+rVV10": {"highest_filled": -5.47, "lowest_empty": -4.1}, "HSE06-D3(BJ)": {"highest_filled": -5.66, "lowest_empty": -3.93}}, "dipole_e_Å": -0.39}]}, "structures": {"about": "Positions in Å of the reacting groups and the atoms that hold them, with the vacuum along +z. The minima and saddles are r²SCAN+rVV10's. The slab is periodic in its plane, so two bonded atoms may be printed a cell apart.", "the surface before the step": "Ge34 5.65 8.49 12.72; Ge37 8.49 5.65 12.46; Ge41 4.30 4.15 14.00; Ge42 7.17 7.01 14.00; Ge49 6.20 5.12 15.21; Ge50 9.02 7.95 15.29; Ge52 7.97 3.34 15.29; Br80 5.59 5.73 17.40", "the surface after the step": "Ge34 5.65 8.55 12.64; Ge37 8.50 5.65 12.42; Ge41 4.27 4.08 14.21; Ge42 7.19 7.10 13.84; Ge49 6.02 4.44 16.03; Ge50 8.97 7.95 15.27; Ge52 8.11 3.22 15.38; Br80 5.53 2.99 17.85; Br81 5.99 6.44 17.28; H82 6.24 6.08 14.52"}, "run_times": ["r²SCAN+rVV10 relaxation in VASP, with the learned potential PET-MAD choosing the steps (80 atoms): 807 s on 16 vCPUs (AMD EPYC).", "r²SCAN+rVV10 single point in VASP, after a rough start in RPBE, 3 runs (80 to 82 atoms): 290 to 465 s each on 32 vCPUs (AMD EPYC).", "search for the step's paths with the learned potential PET-MAD and D3(BJ), 2 runs (82 atoms): 1,684 to 4,602 s each on 16 vCPUs (AMD EPYC).", "starts for a second search with the learned potential PET-MAD and D3(BJ), 2 runs (82 atoms): 172 to 175 s each on 8 vCPUs (AMD EPYC, Intel Xeon).", "searches for saddles and their ends with a learned potential, and not DFT, 2 runs (82 atoms): 60 to 116 s each on one shared H100.", "search for the lowest product with the learned potential PET-MAD and D3(BJ) (82 atoms): 159 s on 16 vCPUs (AMD EPYC).", "r²SCAN+rVV10 relaxation in VASP, with the learned potential PET-MAD choosing the steps, 2 runs (80 to 82 atoms): 387 to 388 s each on 32 vCPUs (AMD EPYC).", "r²SCAN+rVV10 relaxation of a molecule in VASP, with the learned potential PET-MAD choosing the steps (2 atoms): 61 s on 8 vCPUs (AMD EPYC).", "r²SCAN+rVV10 single point of a molecule in VASP, after a rough start in RPBE (2 atoms): 95 s on 8 vCPUs (AMD EPYC).", "rev-vdW-DF2 single point of a molecule in VASP, after a rough start in RPBE (2 atoms): 32 s on 8 vCPUs (AMD EPYC).", "RPBE single point of a molecule in VASP, after a rough start in RPBE (2 atoms): 15 s on 8 vCPUs (AMD EPYC).", "HSE06-D3(BJ) single point of a molecule in VASP, after a rough start in RPBE (2 atoms): 23 s on 8 vCPUs (AMD EPYC).", "rev-vdW-DF2 single point in VASP, after a rough start in RPBE, 2 runs (80 to 82 atoms): 276 to 303 s each on 16 vCPUs (Intel Xeon).", "RPBE single point in VASP, after a rough start in RPBE, 2 runs (80 to 82 atoms): 156 to 161 s each on 16 vCPUs (Intel Xeon).", "HSE06-D3(BJ) single point in VASP, after a rough start in RPBE, 2 runs (80 to 82 atoms): 557 to 751 s each on 32 vCPUs (AMD EPYC, Intel Xeon).", "r²SCAN+rVV10 force constants by finite differences in VASP, 2 runs (80 to 82 atoms): 7,640 to 7,690 s each on 32 vCPUs (Intel Xeon).", "r²SCAN+rVV10 force constants by finite differences in VASP (2 atoms): 238 s on 8 vCPUs (AMD EPYC)."]}